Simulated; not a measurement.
{"formula": "In2AlAsSe3", "space_group": "Cm", "property": "refractive index and optical absorption", "method": {"name": "r²SCAN+rVV10 by independent particles, moved to HSE06's gap, without excitons, local fields, phonons or spin–orbit coupling", "program": "dft", "known_error": "In our tests on 54 crystals with direct gaps over 1.2 eV, it missed the refractive index measured below the gap by 3% on average, while Abbe numbers were about a quarter too high, and absorption near the edge was often only half the measured."}, "notes": ["The onsets share the error of HSE06's gap. In our tests on 150 semiconductors to which it gave 1 to 4 eV, HSE06 missed the measured gap by 0.3 eV on average, and was up to about 1 eV too narrow in ionic ones."], "caution": "Some of these results are doubtful; see the notes after them.", "values": {"refractive_index_at_long_wavelengths": 2.69, "electronic_permittivity": 7.23, "refractive_index_at_589_nm": 3.01, "refractive_index_at_589_nm_by_polarisation": {"along b": 2.88, "along a": 2.97, "perpendicular to the ab plane": 3.16}, "birefringence_at_long_wavelengths": 0.119, "birefringence_at_589_nm": 0.277, "abbe_number": null, "onset_of_direct_absorption_at_1_per_μm_eV": 1.88, "onset_above_band_gap_eV": 0.5, "onset_of_direct_absorption_at_10_per_μm_eV": 2.9, "direct_absorption_at_589_nm_per_μm": 1.7, "efficiency_of_an_ideal_solar_cell_0.5_μm_thick_by_direct_absorption_percent": 23.1}, "structure": {"cell": {"a": 13.566, "b": 4.05, "c": 7.021, "beta": 99.1}, "sites": [["In", "2a", 0, 0, 0], ["In", "2a", 0.2593, 0, 0.727], ["Al", "2a", 0.4927, 0, 0.4939], ["As", "2a", 0.0625, 0, 0.6678], ["Se", "2a", 0.3204, 0, 0.4061], ["Se", "2a", 0.5778, 0, 0.211], ["Se", "2a", 0.8061, 0, 0.9679]], "relaxed_in": "r²SCAN+rVV10", "starting_structure": "a calculated one, made by putting other elements into a structure from the Materials Project or the Crystallography Open Database and relaxing it with the learned potential PET-OMat"}, "ground_state": {"method": "r²SCAN+rVV10", "program": "dft", "energy_above_hull_meV_per_atom": 34, "magnetic_order": "none"}, "notes_on_the_results": {"notes": ["Every transition is moved up by 0.46 eV, which makes the least direct gap 1.38 eV, as in HSE06. That is also its band gap.", "The transition across r²SCAN+rVV10's least direct gap, at Γ, is allowed: its Kane energy 2|p|²/m is 1.20 eV, as a mean over polarisations.", "Direct absorption that is under 1 per μm, but can still matter in a thick piece, begins at the least direct gap of 1.38 eV.", "Some polarisation reaches 1 per μm at 1.42 eV, and at 2.32 eV all of them do, a spread of 0.90 eV. The first polarisation lies along b and the last at 6° from a, 90° apart.", "Up to 8 eV, the mean ε₂, smoothed, has peaks of 10 at 4.7 eV and 12 at 5.6 eV.", "Light of 589 nm lies above the direct gap, so the index there is the real part of a complex one, which we haven't tested and which can change fast with the wavelength. The mean index rises by 0.2082 from 656 to 486 nm, for an Abbe number of 9.6, which doesn't count, since the crystal absorbs at or near those wavelengths.", "Sunlight (AM1.5G) offers 33.9 mA/cm² above the band gap of 1.37 eV, of which a film 500 nm thick on a mirror, with no reflection at its front, absorbs 23.5. With only the radiative loss of a perfect absorber with that gap, a film's efficiency would be 23.1%.", "The remaining notes are on the crystal's structure and ground state.", "At its size, the gap in r²SCAN+rVV10 is typically 20 to 40% too narrow, by our tests, and can be under half the real one."]}, "run_times": {"this_property": ["HSE06 single point with band energies (7 atoms, 80 k-points, bands at 1 k-point): 28 s on 16 vCPUs (Intel Xeon).", "r²SCAN+rVV10 single point with independent-particle optics, 2 runs (7 atoms, 200 k-points): 66 s (1 k-point for the optics, 12 empty bands) and 12 min (35 empty bands) on 4 vCPUs (AMD EPYC).", "Together these used 59 vCPU-minutes."]}}